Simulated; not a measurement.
{"formula": "NaIn(TeO3)2", "space_group": "Pbca", "property": "the band gap in LAK, TASK, mTASK or HLE17, semilocal stand-ins for a hybrid", "method": {"name": "a meta-GGA made for gaps, starting from the crystal as relaxed in r²SCAN", "program": "VASP 6.6.1", "settings": {"functional": "LAK"}, "run_in": "LAK", "in_general": "Each meta-GGA is self-consistent on the ground state's structure and magnetic order, without spin–orbit coupling. Against measured gaps, our mean signed errors for s–p semiconductors and for insulators over 4.5 eV were: TASK +0.1 and −0.5 eV, mTASK +0.4 and +0.5, LAK −0.2 and −2.4, HLE17 −0.3 and −1.7, and r²SCAN −0.6 and −2.5. All were low for oxides with empty d shells, and TASK averaged −0.7 in oxides and fluorides. VASP gives the levels, and our own scripts find the band edges. Any check in GPAW calls Libxc through a wrapper of our own for LAK and HLE17, and makes some of its PAW files afresh."}, "structure": {"cell": {"a": 8.314, "b": 13.644, "c": 10.667}, "sites": [["Na", "8c", 0.1072, 0.1423, 0.2675], ["In", "8c", 0.2055, 0.0136, 0.0031], ["Te", "8c", 0.0305, 0.0813, 0.7183], ["Te", "8c", 0.1529, 0.745, 0.0176], ["O", "8c", 0.001, 0.5134, 0.6269], ["O", "8c", 0.0989, 0.7329, 0.6837], ["O", "8c", 0.1047, 0.5325, 0.1338], ["O", "8c", 0.1594, 0.1683, 0.0463], ["O", "8c", 0.1839, 0.5555, 0.8304], ["O", "8c", 0.236, 0.1385, 0.4757]], "relaxed_in": "r²SCAN", "starting_structure": "a measured one from the Crystallography Open Database"}, "values": {"band_gap_in_LAK_in_eV": 3.68, "excess_of_the_least_direct_gap_over_the_band_gap_in_LAK_in_eV": 0}, "notes_on_the_results": {"notes": ["Band gap in LAK, by VASP, on the structure that r²SCAN gave: 3.68 eV, direct, at Γ.", "Band gap in r²SCAN itself, by our DFT code in the ground state: 3.55 eV, direct, at Γ."]}, "run_times": {"this_calculation": ["VASP, LAK ground state and band-edge search (80 atoms, 12 k-points): 5.0 h on 16 vCPUs (AMD EPYC)."]}}